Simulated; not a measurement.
{"formula": "Cs5Au2", "space_group": "C2/c", "property": "relaxed structure and formation energy", "method": {"name": "r²SCAN", "program": "our DFT code", "known_error": "On alloys and other crystals with few anions or none in our tests, it missed measured formation enthalpies by 0.05 eV per atom and volumes by 1.5% on average. Its competing phases and elements may have used any of our builds. Put on one zero, their energies agreed within 0.13 meV per atom in nine of ten, but about one magnetic run in fifty ended in another state."}, "notes": ["A learned potential took the relaxation's first steps, and DFT finished it. No distortion of lower symmetry was looked for, except any that an order of spins or orbitals brings, so the crystal may be unstable against one.", "The values with spin–orbit coupling rest on a further run, with no atom moved and the spins started along c. All the others leave it out. In our tests on six compounds, our DFT code and VASP differed by 0.01 eV per atom on average in the coupling's effect on the formation energy.", "The hull is built from a list of measured and predicted phases of these elements, in the same method. Most of those were relaxed by a learned potential and then loosely by DFT, which in a few left the potential's cell as it was.", "In our tests the cohesive energies of 22 transition metals missed by 0.4 eV per atom on average, and a compound carries its elements' errors in proportion.", "The states at the Fermi level are averaged over about 0.1 eV.", "A label such as Cs1 counts that element's sites, in the structure's order.", "The formation energy is relative to bcc Cs and fcc Au.", "Our list of phases has no other structure of this formula, so none was compared."], "caution": "Some of these results are doubtful; see the notes after them.", "structure": {"cell": {"a": 19.73, "b": 8.699, "c": 9.813, "beta": 96.64}, "sites": [["Cs", "4e", 0, 0.0639, 0.25], ["Cs", "8f", 0.0836, 0.3893, 0.917], ["Cs", "8f", 0.2185, 0.0745, 0.3318], ["Au", "8f", 0.1032, 0.2158, 0.5804]], "relaxed_in": "r²SCAN", "before_relaxation": {"source": "a calculated one from the Alexandria database", "space_group": "C2/c", "cell": {"a": 20.47, "b": 8.683, "c": 9.755, "beta": 96.83}, "sites": [["Cs", "4e", 0, 0.0654, 0.25], ["Cs", "8f", 0.0873, 0.394, 0.9171], ["Cs", "8f", 0.2162, 0.0762, 0.3255], ["Au", "8f", 0.1041, 0.2088, 0.5791]]}}, "values": {"formation_energy_eV_per_atom": -0.187, "energy_above_hull_meV_per_atom": 29, "cohesive_energy_eV_per_atom": 1.65, "band_gap_eV": 0.0, "states_at_fermi_level_per_eV_per_atom": 0.61, "unenhanced_sommerfeld_coefficient_mJ_per_K2_per_mol_of_atoms": 1.45, "density_g_per_cm3": 4.2, "volume_Å3_per_atom": 59.75, "magnetic_order": "ferromagnetic", "kind_of_order_is_decided_in_this_method": true, "net_moment_μB_per_formula_unit": 0.49, "formation_energy_with_spin_orbit_eV_per_atom": -0.161, "band_gap_with_spin_orbit_eV": 0.0, "states_at_fermi_level_with_spin_orbit_per_eV_per_atom": 0.67, "dimensions_of_bonding": 3, "is_polar": false, "nearest_neighbours_Å": {"Cs–Au": 3.69}, "neighbours": {"Cs1": "4 Au (2 at 3.69 and 2 at 3.86 Å) and 6 Cs (2 at 4.29, 2 at 4.51 and 2 at 4.76 Å)", "Cs2": "3 Au (1 at 3.69, 1 at 3.79 and 1 at 3.99 Å) and 7 Cs at 4.30 to 4.96 Å", "Cs3": "3 Au (1 at 3.73, 1 at 3.97 and 1 at 4.04 Å) and 9 Cs at 4.29 to 5.07 Å", "Au": "8 Cs at 3.69 to 4.04 Å"}, "lowest_mixture_of_other_formulas": [{"formula": "Cs5Au4", "space_group": "Pnma", "share_of_atoms": 0.643, "formation_energy_eV_per_atom": -0.335, "structure_is_by_analogy": true}, {"formula": "Cs", "share_of_atoms": 0.357}], "energy_above_that_mixture_meV_per_atom": 29}, "notes_on_the_results": {"notes": ["DFT often gives a metal weak moments that the real one lacks, so this one's may not be real."]}, "run_times": {"relaxation_and_ground_state": ["The learned potential PET-MAD, first guess at the structure, which DFT may not use (14 atoms): 12 s on 4 vCPUs (AMD EPYC).", "Our DFT code, r²SCAN single point (14 atoms, 15 k-points, spin-polarised): 77 s on 4 vCPUs (Intel Xeon).", "Our DFT code, r²SCAN single point, 8 runs (14 atoms, 48 k-points, light settings): from 17 s to 69 s (spin-polarised) on 16 vCPUs (Intel Xeon), summing to 6.5 min.", "Our DFT code, r²SCAN relaxation, 3 runs (14 atoms): from 29 s (120 k-points, 4 steps) to 2.9 min (120 k-points, spin-polarised, 2 steps) on 16 vCPUs (Intel Xeon), summing to 4.5 min.", "Our DFT code, r²SCAN single point with band energies (14 atoms, 120 k-points, bands at 102 k-points, spin-polarised): 2.3 min on 16 vCPUs (Intel Xeon).", "Our DFT code, r²SCAN single point with density of states (14 atoms, 30 k-points, 240-point k-mesh for the density of states, spin-polarised): 1.7 min on 16 vCPUs (Intel Xeon).", "Our DFT code, r²SCAN+SOC single point with density of states (14 atoms, 30 k-points, 240-point k-mesh for the density of states): 5.1 min on 16 vCPUs (Intel Xeon).", "Together these used 5.4 vCPU-hours."]}}